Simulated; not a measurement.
{"material": "Ba(110) on Si-ended CoSi(111) (FeSi structure)", "family": "metal films on ceramics with which they would react", "design": {"metal": "Ba(110)", "substrate": "CoSi(111):Si"}, "interface": "Ba(110) on Si-ended CoSi(111) (FeSi structure)", "metal_structure": "bcc", "model": "A clean film on a clean face, at 0 K. It is strained to a common cell with at least six of its atoms to a layer, and never to a smaller one or a multiple of that, even where the two lattices match, so it usually meets the face at many different sites. The work of adhesion is the work to part them, or twice the metal's surface energy if that is less. The contact angle follows from it by the Young–Dupré equation.", "method": "r²SCAN+rVV10 with PAW at 450 eV, in the DFT code. The learned potential PET-MAD searched for the face's reconstruction and the film's placing, and DFT relaxed the lowest that it found, with the ceramic's lower half held and the film's outer layers rigid. There is no dipole correction. Each material's crystal and surface energy, and an insulator's band edges, were calculated once beforehand, and aren't among this design's timed runs.", "check_against_measurements": {"summary": "This method failed its check. On 45 pairs that would react, changes in the work of adhesion were 1.3 J/m² from those of liquid drops, mostly read at second hand, where 0.45 was allowed and predicting none gives 0.94. Under half of the large changes had the right sign. The drops' works were divided by 0.78, for temperature. A real drop lies on the products of its reaction, while this film lies on the unreacted crystal. The angle was not scored, and the height and any barrier are unchecked.", "properties": {}}, "known_limit": "The work to part is the strained film's, while the metal's surface energy is the unstrained one. The contact angle, the cap on the work of adhesion and any interface energy therefore mix the two, and may be biased where the strain changes the film's area by over 5%, as it does in this cell. The size of that bias wasn't calculated.", "warnings": ["This face's ending names its highest atoms, or an ionic crystal's highest cation, which needn't make up its whole outer plane."], "caution": "Some of these results are doubtful; see the notes after them.", "work_of_adhesion_J_per_m2": 0.8, "work_to_part_J_per_m2": 2.48, "work_to_part_before_sides_relax_J_per_m2": 2.87, "work_to_part_by_PET_MAD_J_per_m2": 2.18, "given_back_as_sides_relax_J_per_m2": {"film": 0.31, "ceramic": 0.08}, "contact_angle_degrees": 0, "metal_surface_energy_J_per_m2": 0.4, "ceramic_surface_energy_mean_of_both_faces_J_per_m2": 2.83, "first_layer_above_highest_ceramic_atom_angstrom": 1.64, "first_layer_to_nearest_ceramic_atom": {"Ba–Co": {"least_angstrom": 2.86, "mean_angstrom": 3.19, "film_atoms": 8, "film_atoms_near_the_least": 7, "near_means_within_angstrom": 0.35}, "Ba–Si": {"least_angstrom": 3.1, "mean_angstrom": 3.36, "film_atoms": 8, "film_atoms_near_the_least": 5, "near_means_within_angstrom": 0.35}}, "in_the_top_angstrom_of_a_cell_of_the_bare_face": "1 Si and 3 Co", "area_angstrom2": 132.7, "film_principal_strains": [-0.0066, -0.0592], "angle_as_laid_between_film_shortest_in_plane_bond_and_face_shortest_repeat_degrees": 8.9, "k_mesh": [3, 2, 1], "crystals": ["CoSi is indexed in P213, with a = 4.376 Å, as DFT relaxed it. It started from the Crystallography Open Database's entry 1010036, which PET-MAD relaxed first."], "structure_relaxed_by_PET_MAD": {"cell_angstrom": [[9.282, 5.359, 0.0], [-6.188, 10.718, 0.0], [0.0, 0.0, 33.593]], "elements": ["Co", "Co", "Co", "Co", "Si", "Si", "Si", "Si", "Si", "Si", "Si", "Si", "Si", "Si", "Si", "Si", "Co", "Co", "Co", "Co", "Co", "Co", "Co", "Co", "Co", "Co", "Co", "Co", "Si", "Si", "Si", "Si", "Co", "Co", "Co", "Co", "Si", "Si", "Si", "Si", "Si", "Si", "Si", "Si", "Si", "Si", "Si", "Si", "Co", "Co", "Co", "Co", "Co", "Co", "Co", "Co", "Co", "Co", "Co", "Co", "Si", "Si", "Si", "Si", "Co", "Co", "Co", "Co", "Si", "Si", "Si", "Si", "Si", "Si", "Si", "Si", "Si", "Si", "Si", "Si", "Co", "Co", "Co", "Co", "Co", "Co", "Co", "Co", "Co", "Co", "Co", "Co", "Si", "Si", "Si", "Si", "Co", "Co", "Co", "Co", "Si", "Si", "Si", "Si", "Si", "Si", "Si", "Si", "Si", "Si", "Si", "Si", "Co", "Co", "Co", "Co", "Co", "Co", "Co", "Co", "Co", "Co", "Co", "Co", "Si", "Si", "Si", "Si", "Ba", "Ba", "Ba", "Ba", "Ba", "Ba", "Ba", "Ba", "Ba", "Ba", "Ba", "Ba", "Ba", "Ba", "Ba", "Ba", "Ba", "Ba", "Ba", "Ba", "Ba", "Ba", "Ba", "Ba", "Ba", "Ba", "Ba", "Ba", "Ba", "Ba", "Ba", "Ba"], "positions_angstrom": [[3.093, 8.931, 5.5], [-3.095, 8.931, 5.5], [-0.001, 14.29, 5.5], [-0.001, 3.572, 5.5], [0.61, 5.624, 5.999], [3.705, 10.983, 5.999], [-2.484, 10.983, 5.999], [6.799, 5.624, 5.999], [1.01, 8.434, 5.998], [4.104, 13.793, 5.998], [4.104, 3.075, 5.998], [7.198, 8.434, 5.998], [-1.623, 7.375, 5.998], [1.471, 12.734, 5.998], [1.471, 2.016, 5.998], [4.565, 7.375, 5.998], [2.399, 6.751, 6.777], [-3.79, 6.751, 6.777], [-0.695, 12.11, 6.777], [-0.695, 1.392, 6.777], [5.328, 9.419, 6.777], [-0.86, 9.419, 6.777], [2.234, 14.778, 6.777], [2.234, 4.06, 6.777], [1.554, 10.622, 6.778], [-4.635, 10.622, 6.778], [4.648, 5.263, 6.778], [-1.54, 5.263, 6.778], [3.093, 8.931, 7.635], [-3.095, 8.931, 7.635], [-0.001, 14.29, 7.635], [-0.001, 3.572, 7.635], [-0.001, 7.145, 7.872], [3.094, 12.504, 7.872], [-3.095, 12.504, 7.872], [6.188, 7.145, 7.872], [0.58, 9.276, 8.521], [3.674, 14.635, 8.521], [3.674, 3.917, 8.521], [6.769, 9.276, 8.521], [-2.137, 6.582, 8.521], [0.957, 11.942, 8.521], [0.957, 1.223, 8.521], [4.052, 6.582, 8.521], [1.555, 5.576, 8.521], [4.649, 10.935, 8.521], [-1.539, 10.935, 8.521], [7.743, 5.576, 8.521], [2.446, 10.347, 9.318], [-3.742, 10.347, 9.318], [5.541, 4.988, 9.318], [-0.648, 4.988, 9.318], [2.192, 7.663, 9.318], [-3.996, 7.663, 9.318], [-0.902, 13.022, 9.318], [-0.902, 2.304, 9.318], [4.643, 8.785, 9.318], [-1.545, 8.785, 9.318], [1.549, 14.144, 9.318], [1.549, 3.426, 9.318], [0.0, 7.146, 10.128], [3.094, 12.505, 10.128], [3.094, 1.786, 10.128], [6.188, 7.146, 10.128], [-3.094, 5.359, 10.363], [0.0, 10.718, 10.363], [0.0, 0.0, 10.363], [3.094, 5.359, 10.363], [3.671, 7.473, 11.087], [-2.519, 7.472, 11.087], [0.569, 12.828, 11.091], [0.574, 2.112, 11.089], [4.072, 10.163, 11.093], [-2.114, 10.162, 11.097], [7.163, 4.797, 11.082], [0.979, 4.795, 11.091], [1.546, 9.167, 11.088], [-4.64, 9.169, 11.092], [4.629, 3.8, 11.09], [-1.554, 3.807, 11.09], [-0.663, 8.54, 11.823], [2.428, 13.898, 11.832], [2.425, 3.172, 11.831], [5.521, 8.538, 11.834], [-0.87, 5.872, 11.821], [2.219, 11.236, 11.853], [-3.962, 11.235, 11.843], [5.306, 5.871, 11.812], [1.547, 7.02, 11.832], [4.635, 12.386, 11.824], [-1.563, 12.383, 11.838], [7.726, 7.025, 11.822], [-3.105, 5.358, 12.655], [0.009, 10.712, 12.662], [-0.001, 0.005, 12.643], [3.09, 5.361, 12.653], [3.101, 8.94, 12.862], [-3.088, 8.935, 12.877], [6.181, 3.57, 12.856], [-0.007, 3.569, 12.868], [0.583, 5.684, 13.682], [3.656, 11.049, 13.74], [-2.524, 11.034, 13.741], [6.771, 5.67, 13.618], [0.995, 8.392, 13.647], [4.076, 13.746, 13.657], [4.065, 3.002, 13.728], [7.168, 8.382, 13.702], [-1.571, 7.381, 13.677], [1.528, 12.736, 13.673], [1.534, 2.015, 13.687], [4.638, 7.377, 13.701], [2.463, 6.786, 14.313], [-3.748, 6.798, 14.282], [-0.627, 12.156, 14.274], [-0.65, 1.428, 14.272], [5.274, 9.447, 14.299], [-0.916, 9.434, 14.278], [2.174, 14.829, 14.297], [2.154, 4.085, 14.267], [1.542, 10.556, 14.354], [-4.639, 10.531, 14.278], [4.662, 5.2, 14.258], [-1.528, 5.215, 14.267], [3.121, 8.937, 15.214], [-3.09, 8.867, 15.329], [6.184, 3.597, 15.247], [-0.055, 3.629, 15.275], [12.233, 14.285, 18.319], [9.398, 12.681, 16.499], [2.981, 12.889, 16.548], [8.433, 16.548, 16.914], [4.233, 16.926, 16.825], [0.178, 17.483, 16.561], [6.218, 20.522, 16.868], [6.338, 10.704, 16.839], [4.466, 6.039, 21.043], [9.55, 10.722, 20.727], [5.32, 10.141, 21.293], [9.904, 14.681, 21.221], [5.952, 14.024, 20.077], [1.702, 13.185, 20.874], [6.661, 18.055, 20.986], [2.425, 17.358, 20.967], [11.96, 13.083, 24.551], [7.705, 12.413, 24.551], [3.451, 11.743, 24.551], [8.479, 16.432, 24.551], [4.224, 15.762, 24.551], [-0.03, 15.092, 24.551], [4.998, 19.782, 24.551], [6.932, 8.394, 24.551], [4.418, 6.049, 28.093], [9.446, 10.738, 28.093], [5.191, 10.068, 28.093], [10.219, 14.757, 28.093], [5.965, 14.088, 28.093], [1.71, 13.418, 28.093], [6.738, 18.107, 28.093], [2.484, 17.437, 28.093]]}, "structure_relaxed_by_DFT": {"cell_angstrom": [[9.282, 5.359, 0.0], [-6.188, 10.718, 0.0], [0.0, 0.0, 33.593]], "elements": ["Co", "Co", "Co", "Co", "Si", "Si", "Si", "Si", "Si", "Si", "Si", "Si", "Si", "Si", "Si", "Si", "Co", "Co", "Co", "Co", "Co", "Co", "Co", "Co", "Co", "Co", "Co", "Co", "Si", "Si", "Si", "Si", "Co", "Co", "Co", "Co", "Si", "Si", "Si", "Si", "Si", "Si", "Si", "Si", "Si", "Si", "Si", "Si", "Co", "Co", "Co", "Co", "Co", "Co", "Co", "Co", "Co", "Co", "Co", "Co", "Si", "Si", "Si", "Si", "Co", "Co", "Co", "Co", "Si", "Si", "Si", "Si", "Si", "Si", "Si", "Si", "Si", "Si", "Si", "Si", "Co", "Co", "Co", "Co", "Co", "Co", "Co", "Co", "Co", "Co", "Co", "Co", "Si", "Si", "Si", "Si", "Co", "Co", "Co", "Co", "Si", "Si", "Si", "Si", "Si", "Si", "Si", "Si", "Si", "Si", "Si", "Si", "Co", "Co", "Co", "Co", "Co", "Co", "Co", "Co", "Co", "Co", "Co", "Co", "Si", "Si", "Si", "Si", "Ba", "Ba", "Ba", "Ba", "Ba", "Ba", "Ba", "Ba", "Ba", "Ba", "Ba", "Ba", "Ba", "Ba", "Ba", "Ba", "Ba", "Ba", "Ba", "Ba", "Ba", "Ba", "Ba", "Ba", "Ba", "Ba", "Ba", "Ba", "Ba", "Ba", "Ba", "Ba"], "positions_angstrom": [[3.093, 8.931, 5.5], [-3.095, 8.931, 5.5], [-0.001, 14.29, 5.5], [-0.001, 3.572, 5.5], [0.61, 5.624, 5.999], [3.705, 10.983, 5.999], [-2.484, 10.983, 5.999], [6.799, 5.624, 5.999], [1.01, 8.434, 5.998], [4.104, 13.793, 5.998], [4.104, 3.075, 5.998], [7.198, 8.434, 5.998], [-1.623, 7.375, 5.998], [1.471, 12.734, 5.998], [1.471, 2.016, 5.998], [4.565, 7.375, 5.998], [2.399, 6.751, 6.777], [-3.79, 6.751, 6.777], [-0.695, 12.11, 6.777], [-0.695, 1.392, 6.777], [5.328, 9.419, 6.777], [-0.86, 9.419, 6.777], [2.234, 14.778, 6.777], [2.234, 4.06, 6.777], [1.554, 10.622, 6.778], [-4.635, 10.622, 6.778], [4.648, 5.263, 6.778], [-1.54, 5.263, 6.778], [3.093, 8.931, 7.635], [-3.095, 8.931, 7.635], [-0.001, 14.29, 7.635], [-0.001, 3.572, 7.635], [-0.001, 7.145, 7.872], [3.094, 12.504, 7.872], [-3.095, 12.504, 7.872], [6.188, 7.145, 7.872], [0.58, 9.276, 8.521], [3.674, 14.635, 8.521], [3.674, 3.917, 8.521], [6.769, 9.276, 8.521], [-2.137, 6.582, 8.521], [0.957, 11.942, 8.521], [0.957, 1.223, 8.521], [4.052, 6.582, 8.521], [1.555, 5.576, 8.521], [4.649, 10.935, 8.521], [-1.539, 10.935, 8.521], [7.743, 5.576, 8.521], [2.446, 10.347, 9.318], [-3.742, 10.347, 9.318], [5.541, 4.988, 9.318], [-0.648, 4.988, 9.318], [2.192, 7.663, 9.318], [-3.996, 7.663, 9.318], [-0.902, 13.022, 9.318], [-0.902, 2.304, 9.318], [4.643, 8.785, 9.318], [-1.545, 8.785, 9.318], [1.549, 14.144, 9.318], [1.549, 3.426, 9.318], [0.0, 7.146, 10.128], [3.094, 12.505, 10.128], [3.094, 1.786, 10.128], [6.188, 7.146, 10.128], [-3.094, 5.359, 10.363], [0.0, 10.718, 10.363], [0.0, 0.0, 10.363], [3.094, 5.359, 10.363], [3.677, 7.467, 11.084], [-2.514, 7.464, 11.087], [0.574, 12.82, 11.088], [0.576, 2.106, 11.087], [4.074, 10.171, 11.09], [-2.109, 10.168, 11.096], [7.165, 4.806, 11.076], [0.982, 4.803, 11.087], [1.54, 9.165, 11.083], [-4.646, 9.168, 11.088], [4.622, 3.802, 11.087], [-1.565, 3.807, 11.088], [-0.658, 8.542, 11.824], [2.426, 13.899, 11.837], [2.426, 3.17, 11.84], [5.523, 8.542, 11.842], [-0.873, 5.871, 11.824], [2.22, 11.233, 11.857], [-3.959, 11.236, 11.851], [5.303, 5.871, 11.812], [1.551, 7.019, 11.835], [4.635, 12.385, 11.825], [-1.565, 12.388, 11.844], [7.723, 7.025, 11.826], [-3.105, 5.355, 12.656], [0.008, 10.718, 12.656], [0.001, 0.007, 12.629], [3.088, 5.356, 12.648], [3.102, 8.939, 12.857], [-3.083, 8.935, 12.867], [6.181, 3.574, 12.848], [-0.011, 3.562, 12.858], [0.586, 5.67, 13.668], [3.657, 11.04, 13.748], [-2.526, 11.023, 13.762], [6.767, 5.665, 13.621], [1.003, 8.4, 13.644], [4.082, 13.746, 13.649], [4.069, 3.014, 13.729], [7.173, 8.388, 13.706], [-1.571, 7.383, 13.685], [1.519, 12.743, 13.68], [1.525, 2.016, 13.694], [4.632, 7.383, 13.706], [2.454, 6.773, 14.322], [-3.754, 6.796, 14.28], [-0.642, 12.156, 14.272], [-0.66, 1.416, 14.278], [5.277, 9.441, 14.32], [-0.903, 9.429, 14.281], [2.186, 14.832, 14.296], [2.158, 4.08, 14.276], [1.54, 10.571, 14.353], [-4.646, 10.534, 14.27], [4.661, 5.213, 14.263], [-1.524, 5.221, 14.279], [3.097, 8.927, 15.204], [-3.089, 8.887, 15.303], [6.189, 3.592, 15.234], [-0.033, 3.618, 15.264], [12.369, 14.346, 18.305], [9.477, 12.619, 16.504], [2.972, 12.951, 16.58], [8.476, 16.45, 16.937], [4.243, 17.017, 16.869], [0.221, 17.5, 16.592], [6.359, 20.502, 16.909], [6.354, 10.762, 16.863], [4.447, 6.063, 21.053], [9.565, 10.689, 20.677], [5.36, 10.155, 21.278], [9.981, 14.691, 21.291], [5.957, 14.046, 20.142], [1.706, 13.275, 20.816], [6.702, 18.063, 21.024], [2.429, 17.403, 20.949], [11.947, 13.074, 24.546], [7.693, 12.404, 24.546], [3.438, 11.734, 24.546], [8.466, 16.423, 24.546], [4.212, 15.753, 24.546], [-0.042, 15.084, 24.546], [4.986, 19.773, 24.546], [6.919, 8.385, 24.546], [4.405, 6.04, 28.088], [9.433, 10.729, 28.088], [5.179, 10.059, 28.088], [10.207, 14.748, 28.088], [5.952, 14.079, 28.088], [1.698, 13.409, 28.088], [6.726, 18.098, 28.088], [2.472, 17.428, 28.088]]}, "work_of_adhesion_is_capped": "The calculated work to part is larger than the metal's own work of cohesion, so the work of adhesion is the latter. The work to part is the interface's, and a margin of under about 0.1 J/m² doesn't settle which would break first.", "notes_on_the_results": {"warnings": ["The first layer's atoms have moved sideways against one another by 1.1 Å in rms, so that layer has turned or rearranged under the rest of the film, and the results are for that structure. In PET-MAD this placing takes 2.18 J/m² to part, against a median of 2.16 for all 16.", "Relaxed from where they part, the two sides would give 2.63 J/m². The work to part is less, since a side lies lower when it's relaxed as it was first made.", "By PET-MAD's energies of known phases, these two would react, by 0.04 eV an atom. This is their contact before any new phase has grown."]}, "run_times": ["search of a film's placings with PET-MAD (160 atoms): 222 s on 16 vCPUs (AMD EPYC).", "r²SCAN+rVV10 relaxation of a slab, 5 runs (32 to 160 atoms): 25 to 1,162 s each on 16 vCPUs (AMD EPYC, Intel Xeon)."]}